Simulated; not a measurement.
{"formula": "Cs3ICl2", "space_group": "P-3m1", "property": "effective masses", "method": {"name": "r²SCAN+rVV10 without spin–orbit coupling or phonons, as the bare bands' conductivity masses, averaged over each edge's carriers at 300 K", "program": "The DFT code and BoltzTraP2 26.3.1", "known_error": "We have no test on bands as narrow as its holes', whose masses depend strongly on the functional, and whose real carriers often hop as small polarons, while in our tests the electrons' masses of 12 semiconductors were 8% off HSE06's."}, "notes": ["A carrier's mass is the harmonic mean over directions.", "The distance to the next band is the least at one k-point, among the states within 0.1 eV of the edge.", "Spin–orbit coupling on its heavy atoms can change the masses markedly.", "Spin–orbit coupling splits a degenerate valence top, and can make the holes' density-of-states mass lighter.", "Values are capped at 50 mₑ. A heavier mass is only rough, and the interpolation's noise can make it far too light.", "The remaining notes are on the crystal's structure and ground state.", "The gap of a halide in r²SCAN+rVV10 is typically 25 to 35% too narrow, by our tests.", "With spin–orbit coupling a gap in r²SCAN+rVV10 is usually too narrow, so it needn't be nearer the real one than the gap without."], "values": {"electron_mass_mₑ": 0.4, "electron_masses_by_direction_mₑ": {"in the ab plane": 0.42, "along c": 0.38}, "electron_density_of_states_mass_mₑ": 0.4, "effective_density_of_conduction_states_at_300_K_per_cm3": 6.3e+18, "conduction_bottom_at": "Γ", "distance_to_the_next_conduction_band_eV": 1.16, "hole_mass_mₑ": 5.5, "hole_masses_by_direction_mₑ": {"in the ab plane": 3.7, "along c": "over 50"}, "hole_density_of_states_mass_mₑ": 8.2, "effective_density_of_valence_states_at_300_K_per_cm3": 5.9e+20, "valence_top_at": "Γ", "distance_to_the_next_valence_band_eV": 0.0}, "structure": {"cell": {"a": 5.068, "c": 12.377}, "sites": [["Cs", "1a", 0, 0, 0], ["Cs", "2d", "1/3", "2/3", 0.3056], ["I", "1b", 0, 0, 0.5], ["Cl", "2d", "1/3", "2/3", 0.8474]], "relaxed_in": "r²SCAN+rVV10", "starting_structure": "a calculated one from the Open Quantum Materials Database"}, "ground_state": {"method": "r²SCAN+rVV10", "program": "dft", "energy_above_hull_meV_per_atom": 48, "magnetic_order": "none"}, "notes_on_the_results": {"notes": ["Holes, whose edge lies at Γ: 3.68 mₑ in the ab plane and 1500 along c, with a harmonic mean of 5.51. Their density-of-states mass, with all bands and valleys, is 8.23 mₑ. Two bands meet at the edge, to within 5 meV."]}, "run_times": {"this_property": ["r²SCAN+rVV10 single point with band energies, 3 runs (6 atoms, 50 k-points): from 10 s (bands at 16 k-points) to 12 s (bands at 77 k-points) on 4 vCPUs (Intel Xeon), summing to 34 s.", "r²SCAN+rVV10 single point with band energies, 3 runs (6 atoms, 50 k-points): from 6 s (bands at 163 k-points) to 9 s (bands at 320 k-points) on 16 vCPUs (Intel Xeon), summing to 22 s.", "BoltzTraP2, band interpolation and Boltzmann transport (6 atoms, 4 bands, 263 irreducible k-points): 7 s on 4 vCPUs (AMD EPYC).", "Together these used 8.6 vCPU-minutes."]}}